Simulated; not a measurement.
{"formula": "SrGaGeH", "space_group": "P3m1", "property": "large polarons", "method": {"name": "r²SCAN, by Fröhlich's model and Feynman's solution of it, from the band masses, the Born charges and the vibrations at Γ", "program": "dft", "known_error": "In our tests on six simple semiconductors and halides, the electrons' coupling lay within 20% of the value that follows from measurements in five (listed by Devreese, arXiv:cond-mat/0004497) and was half of it in CuCl (whose measured phonon we took from memory), and holes, edges of d or f bands and compounds of Pb, Bi or Po weren't tested."}, "notes": ["Masses are in electron masses, at the polar phonons' energy from each band edge, and α is the Fröhlich coupling. The model leaves out short-range forces, which can trap a carrier whatever its α."], "caution": "Some of these results are doubtful; see the notes after them.", "values": {"electron_frohlich_coupling": 0.318, "electron_polaron_binding_meV": 13, "electron_polaron_mass_m_e": 0.28, "hole_frohlich_coupling": 0.315, "hole_polaron_binding_meV": 13, "hole_polaron_mass_m_e": 0.45, "mean_longitudinal_polar_phonon_meV": 40}, "structure": {"cell": {"a": 4.212, "c": 4.993}, "sites": [["Sr", "1a", 0, 0, 0], ["Ga", "1b", "1/3", "2/3", 0.4447], ["Ge", "1c", "2/3", "1/3", 0.562], ["H", "1b", "1/3", "2/3", 0.0981]], "relaxed_in": "r²SCAN", "starting_structure": "a calculated one from the Materials Project"}, "ground_state": {"method": "r²SCAN", "program": "dft", "energy_above_hull_meV_per_atom": 0, "magnetic_order": "none"}, "notes_on_the_results": {"notes": ["ε∞ is 13.41 and ε₀ is 19.4, and 1/ε∞ − 1/ε₀, as a mean over directions, is 0.0240. The longitudinal polar modes that screen most lie between 16 and 154 meV. One mean stands for them only roughly.", "Electrons, at M: the conductivity mass is 0.26, and α uses ⟨√m⟩² = 0.37. Summed over the polar modes, α is 0.32, and with a mean phonon of 40 meV the length √(ħ/2mω) is 16.1 Å. The polaron is bound by 12.7 meV, and its mass is 0.28. With the band's anisotropy, the coupling is taken to add to the polaron's mass as α = 0.42 would in a round band. By direction and band, the masses run from about 0.13 to 3.2 or more, so one mass stands for them only roughly. Another valley at A, 0.11 eV further from the gap, is left out.", "Holes, at A: the conductivity mass is 0.43, and α uses ⟨√m⟩² = 0.37, over 3 bands. Summed over the polar modes, α is 0.32, and with a mean phonon of 40 meV the length √(ħ/2mω) is 16.1 Å. The polaron is bound by 12.6 meV, and its mass is 0.45. By direction and band, the masses run from about 0.034 to 1.4 or more, so one mass stands for them only roughly.", "With so narrow a calculated gap, ε∞ and a light band's mass can be far off, and the polarons' values with them.", "The remaining notes are on the crystal's structure and ground state.", "At its size, the gap in r²SCAN is typically 20 to 40% too narrow, by our tests, and can be under half the real one."]}, "run_times": {"this_property": ["r²SCAN DFPT Γ-point phonons, permittivity and Born charges with their ground state (4 atoms, 448 k-points, 1,089-point k-mesh for the density and further k-points of its own for the field's response): 49 s on 16 vCPUs (AMD EPYC).", "r²SCAN single point with band energies, 4 runs (4 atoms, 448 k-points): from 6 s (bands at 3 k-points) to 9 s (bands at 56 k-points) on 4 vCPUs (AMD EPYC), summing to 30 s.", "Together these used 15 vCPU-minutes."]}}